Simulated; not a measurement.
{"formula": "C15H13N3", "space_group": "P-1", "property": "effective masses", "method": {"name": "r²SCAN+rVV10 without spin–orbit coupling or phonons, as the bare bands' conductivity masses, averaged over each edge's carriers at 300 K", "program": "The DFT code and BoltzTraP2 26.3.1"}, "notes": ["A carrier's mass is the harmonic mean over directions.", "The distance to the next band is the least at one k-point, among the states within 0.1 eV of the edge.", "A density-of-states mass gives the effective density of states at 300 K, and can lie under the conductivity mass where a band isn't parabolic.", "Values are capped at 50 mₑ. A heavier mass is only rough, and the interpolation's noise can make it far too light.", "Coordinates of k are in the reciprocal axes of the conventional cell.", "The remaining notes are on the crystal's structure and ground state.", "In a crystal of molecules, the gap in r²SCAN+rVV10 was typically 35 to 45% narrower than by G₀W₀ in our tests."], "values": {"electron_mass_mₑ": 8.1, "electron_masses_by_direction_mₑ": {"at 11° from b": 5.4, "at 25° from [1−11]": 9.1, "at 11° from [10−1]": 13}, "electron_density_of_states_mass_mₑ": 7.2, "effective_density_of_conduction_states_at_300_K_per_cm3": 4.8e+20, "conduction_bottom_at": "zone-boundary point k = (0.5, 0, 0)", "distance_to_the_next_conduction_band_eV": 0.01, "hole_mass_mₑ": 36, "hole_masses_by_direction_mₑ": {"along [01−1]": 16, "at 13° from the normal to the bc plane": "over 50", "at 22° from [011]": "over 50"}, "hole_density_of_states_mass_mₑ": 18, "effective_density_of_valence_states_at_300_K_per_cm3": 1.9e+21, "valence_top_at": "zone-boundary point k = (0.5, 0.5, 0.5)", "distance_to_the_next_valence_band_eV": 0.0}, "structure": {"cell": {"a": 7.467, "b": 8.199, "c": 11.261, "alpha": 76.02, "beta": 77.9, "gamma": 60.39}, "sites": [["C", "2i", 0.0048, 0.2967, 0.2539], ["C", "2i", 0.0365, 0.6286, 0.6373], ["C", "2i", 0.0783, 0.5912, 0.8543], ["C", "2i", 0.1522, 0.8153, 0.2421], ["C", "2i", 0.1689, 0.4353, 0.6352], ["C", "2i", 0.1649, 0.0711, 0.4072], ["C", "2i", 0.1911, 0.9707, 0.2047], ["C", "2i", 0.2046, 0.6984, 0.1561], ["C", "2i", 0.2109, 0.3992, 0.8505], ["C", "2i", 0.2559, 0.3234, 0.7424], ["C", "2i", 0.291, 0.7411, 0.0386], ["C", "2i", 0.3011, 0.887, 0.4702], ["C", "2i", 0.3208, 0.9008, 0.0113], ["C", "2i", 0.3535, 0.8635, 0.5822], ["C", "2i", 0.4929, 0.6787, 0.6514], ["H", "2i", 0.039, 0.6499, 0.9379], ["H", "2i", 0.0798, 0.7899, 0.3341], ["H", "2i", 0.1743, 0.5774, 0.1804], ["H", "2i", 0.1983, 0.3743, 0.5536], ["H", "2i", 0.2768, 0.3056, 0.9333], ["H", "2i", 0.2903, 0.9889, 0.6255], ["H", "2i", 0.3336, 0.6533, 0.9691], ["H", "2i", 0.3595, 0.1728, 0.7433], ["H", "2i", 0.3637, 0.7659, 0.4232], ["H", "2i", 0.3895, 0.9387, 0.921], ["H", "2i", 0.4134, 0.6452, 0.7398], ["H", "2i", 0.373, 0.3164, 0.328], ["H", "2i", 0.451, 0.4382, 0.3995], ["N", "2i", 0.0667, 0.2294, 0.4548], ["N", "2i", 0.1311, 0.1029, 0.2848], ["N", "2i", 0.2731, 0.0144, 0.0926]], "relaxed_in": "r²SCAN+rVV10", "starting_structure": "a measured one from the Crystallography Open Database"}, "ground_state": {"method": "r²SCAN+rVV10", "program": "dft", "energy_above_hull_meV_per_atom": 193, "magnetic_order": "none"}, "notes_on_the_results": {"notes": ["Holes, whose edge lies at the zone-boundary point k = (0.5, 0.5, 0.5): 16.3 mₑ along [01−1], 88 at 13° from the normal to the bc plane and 100 at 22° from [011], with a harmonic mean of 36.5. Their density-of-states mass, with all bands and valleys, is 17.7 mₑ. At the edge's own wavevector, the next band lies 0.04 eV lower. Among the states within 0.1 eV of the edge, that vertical distance falls to zero.", "The remaining notes are on the crystal's structure and ground state.", "Its volume ends 6% smaller than in the measured structure from which it began. The calculation leaves out thermal and zero-point expansion."], "on_the_method": {"known_error": "We have no test on crystals of molecules or on bands as narrow as its electrons' and holes', whose masses depend strongly on the functional, and whose real carriers often hop as small polarons."}}, "run_times": {"this_property": ["r²SCAN+rVV10 single point with band energies, 5 runs (62 atoms, 18 k-points): from 8 s (bands at 2 k-points) to 66 s (bands at 320 k-points) on 16 vCPUs (Intel Xeon), summing to 3.2 min.", "BoltzTraP2, band interpolation and Boltzmann transport (62 atoms, 8 bands, 301 irreducible k-points): 3 s on 4 vCPUs (Intel Xeon).", "Together these used 51 vCPU-minutes."]}}